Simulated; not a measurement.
{"material": "amorphous SiO₂/largely crystalline HfO₂ with an oxide layer of 75% Dy and 25% Gd", "family": "dipole layers between amorphous silica and largely crystalline hafnia", "design": {"dopant": "Gd", "codopant": "Dy", "share": 75}, "added_cations_1e14_per_cm2": {"Dy": 5.44, "Gd": 1.81}, "method": "Learned potentials made this structure. NEP89 quenched the two films, and PET-MAD relaxed them, and then, with every mass set to 25 u, melted the middle of the stack at 5000 K, held it at 3200 K for 4.5 ps, cooled it to 1400 K in 9 ps and then to 100 K, and relaxed it. r²SCAN in VASP at 420 eV (PAW, Γ point, dipole correction) then relaxed it for up to 12 steps, towards 0.12 eV/Å. Atoms tagged 0 stayed where the potentials put them, and those tagged 2 moved as one body. A threshold shift is the vacuum step of a blank, which is the same stack with a layer of HfO₂, less this stack's. The learned potential is poor for open 4f shells, so it melted Y in place of Dy, and only the DFT relaxation tells the two apart. There Dy is trivalent, with its 4f electrons held in the core, so their levels are left out of the gap. The learned potential is poor for open 4f shells, so it melted Y in place of Gd, and only the DFT relaxation tells the two apart. There Gd is trivalent, with its 4f electrons held in the core, so their levels are left out of the gap. Our DFT code has no PAW file of Eu, Gd or Yb with 4f in the core, so VASP calculated these cells. The undoped ones are our DFT code's.", "check_against_measurements": "This method missed its check: for six elements, differences between mean shifts were 0.32 V off, where 0.25 was allowed and predicting no change gives 0.44. That supports a large change's direction, and not its size. The other quantities are unchecked. Measured with Dy alone, in other stacks: about −0.25 V from a 1 nm cap, of which an unknown share reached the interface (Van Elshocht et al., Journal of Vacuum Science and Technology B 27, 209, 2009). Measured with Gd alone, in other stacks: about −0.35 V from a cap of unknown dose, though +0.11 V without the gate's silicon overlayer (Caraveo-Frescas et al., Applied Physics Letters, 2012).", "limits": "There is no silicon channel, gate metal or fixed charge, and the layer was put at the interface by hand. The potentials have no explicit long-range electrostatics. PET-MAD's energies favour large dipoles more than r²SCAN's do, so it probably exaggerates differences between layers. The slab's free faces can set its gap. The melt's height is fixed by an assumed volume for each oxide, which the added thickness mostly repeats.", "note": "This is one small glass. Its step scatters from glass to glass by 0.6 to 1.2 V, depending on the layer, so only the mean of many is a prediction. A state's shares are of its weight inside VASP's PAW spheres, and another division would give other shares.", "caution": "Some of these results are doubtful; see the notes after them.", "zero_of_the_shifts": "The blank only adds HfO₂ to HfO₂, which should shift nothing, yet its vacuum step lies 0.26 ± 0.05 V from that of the stack with no layer, for an unknown cause. So the zero of these shifts is unsure by about that much, and those from the blank were mostly more negative than the measured ones.", "threshold_shift_of_all_cells_V": {"mean": -0.451, "standard_error": 0.075, "cells": 128, "mean_from_the_stack_with_no_layer": -0.186}, "r2SCAN": {"vacuum_step_hafnia_less_silica_eV": -1.278, "slab_gap_eV": 4.011, "highest_filled_state_shares": {"O": 0.91, "Si": 0.0, "Hf": 0.09, "Dy": 0.0, "Gd": 0.0}, "lowest_empty_state_shares": {"O": 0.14, "Si": 0.0, "Hf": 0.86, "Dy": 0.0, "Gd": 0.0}, "threshold_shift_V": -0.091, "largest_force_left_eV_per_angstrom": 0.112, "dopants": {"Dy": {"effective_coordination_number": 5.34, "oxygen_bond_angstrom": 2.307, "share_of_its_oxygens_on_Si": 0.72, "share_of_its_oxygens_on_Hf": 0.44}, "Gd": {"effective_coordination_number": 4.52, "oxygen_bond_angstrom": 2.225, "share_of_its_oxygens_on_Si": 0.55, "share_of_its_oxygens_on_Hf": 0.45}}, "Si_O_Si_bridges": 38, "oxygens_on_one_Si": 20, "O_O_bonds": 0}, "structure_from_the_learned_potentials": {"cell_angstrom": [10.5, 10.5, 29.0], "elements": "O O Si O O O O Si Si O O Si O O O Si O O Si Si Si O O Si O O O Si O O Si Si O O O O O Si Si O O O Si Si O O Si O O Si O O O O O O O O O Si O Si Si O O O O Si Si O O Si Hf O O O Hf Hf O O O Hf O Hf O Hf Hf O O Hf Hf O O O O Hf O O O O Hf Hf O Hf Hf O O O O O O O O O Hf Hf Hf Hf O O O O O Hf O O Hf O O O O Hf O O O Hf Hf O O O Hf O O O O Dy O Dy O O O O O Gd O Dy Dy Dy Gd O Dy O O O", "tags": "10001011101011000110110111110011001110110101000100010101111001010000100011221212111121222222212221121212211211221112122212211111111212221122122111111111111111111111", "positions_angstrom": [[0.063, 2.881, 12.515], [0.514, 7.755, 7.96], [7.578, 5.099, 5.998], [5.448, 2.96, 7.352], [0.168, 0.108, 12.196], [6.96, 9.418, 5.781], [10.361, 8.116, 11.311], [9.621, 4.186, 12.878], [3.368, 0.128, 9.491], [1.35, 4.02, 5.414], [1.259, 8.438, 13.492], [0.034, 3.964, 6.398], [2.934, 0.499, 10.995], [3.209, 6.72, 12.55], [3.249, 5.728, 5.644], [6.077, 6.374, 8.252], [7.47, 6.648, 5.424], [9.795, 6.142, 9.628], [10.055, 1.39, 12.954], [3.808, 7.034, 6.408], [7.561, 2.443, 11.693], [7.916, 2.085, 10.124], [5.039, 7.69, 5.58], [1.632, 0.837, 15.107], [1.503, 5.553, 14.358], [7.322, 10.123, 10.406], [4.724, 9.673, 9.739], [6.111, 1.512, 15.605], [6.71, 7.757, 7.685], [0.316, 5.029, 7.59], [7.867, 0.714, 9.259], [2.838, 5.407, 13.484], [4.504, 6.445, 7.782], [2.979, 3.756, 7.485], [0.043, 1.284, 14.548], [5.277, 10.271, 12.354], [7.672, 7.014, 14.594], [4.164, 3.02, 8.309], [9.669, 6.674, 11.121], [8.232, 3.892, 12.08], [4.05, 3.232, 5.161], [1.904, 6.056, 9.451], [5.555, 2.891, 5.746], [0.022, 9.043, 12.658], [9.461, 0.794, 8.592], [3.743, 1.508, 8.718], [9.966, 0.881, 7.063], [8.104, 6.795, 11.399], [0.534, 10.145, 6.75], [2.902, 4.169, 5.894], [2.411, 9.718, 8.49], [5.959, 6.184, 9.864], [6.595, 4.036, 5.234], [6.01, 2.396, 11.872], [0.008, 2.388, 6.786], [6.02, 8.154, 11.539], [3.007, 4.139, 12.425], [5.895, 5.711, 12.463], [10.182, 5.637, 12.309], [0.559, 6.25, 8.601], [9.084, 4.483, 5.833], [6.542, 6.626, 11.336], [1.488, 8.949, 7.404], [4.375, 3.782, 9.694], [8.576, 0.774, 6.253], [6.12, 1.372, 5.571], [6.996, 5.216, 7.534], [7.029, 0.372, 6.507], [5.818, 9.673, 10.926], [2.605, 8.134, 6.518], [6.599, 0.377, 8.132], [6.583, 7.89, 6.061], [9.471, 3.902, 19.679], [2.732, 7.221, 18.141], [6.384, 5.591, 23.83], [1.465, 0.343, 22.024], [4.08, 3.689, 19.767], [2.576, 9.09, 22.306], [5.088, 7.985, 14.349], [9.242, 3.842, 21.826], [4.011, 5.131, 14.632], [1.466, 5.632, 18.106], [2.895, 3.888, 18.036], [6.932, 5.636, 18.039], [3.941, 2.093, 23.795], [1.471, 2.121, 18.397], [10.489, 0.34, 23.412], [3.995, 0.344, 21.83], [9.19, 2.093, 23.786], [2.579, 2.093, 22.315], [7.826, 5.591, 22.303], [9.188, 5.596, 23.782], [6.385, 9.086, 23.831], [1.919, 2.151, 16.102], [1.132, 2.091, 23.839], [5.24, 0.338, 23.415], [3.992, 3.84, 21.831], [10.24, 1.117, 17.745], [2.5, 0.431, 18.311], [6.711, 3.839, 22.024], [3.967, 7.46, 19.755], [5.239, 7.338, 23.409], [0.431, 6.765, 16.858], [5.24, 3.839, 23.416], [7.827, 2.09, 22.308], [8.115, 5.584, 20.095], [3.112, 5.548, 20.142], [1.462, 3.841, 22.025], [8.057, 7.429, 18.111], [5.267, 1.875, 19.682], [9.239, 7.34, 21.819], [6.712, 0.34, 22.021], [0.292, 3.857, 17.881], [2.753, 9.054, 20.148], [5.884, 6.184, 14.486], [10.487, 3.841, 23.414], [6.795, 2.281, 18.366], [2.576, 5.593, 22.309], [1.131, 5.594, 23.833], [9.243, 0.345, 21.824], [8.422, 1.4, 12.738], [3.99, 7.338, 21.825], [6.384, 2.087, 23.835], [4.067, 0.189, 19.626], [8.084, 2.25, 20.088], [4.946, 9.848, 18.014], [9.333, 0.45, 19.527], [5.355, 9.063, 20.294], [2.724, 0.717, 13.909], [10.38, 9.111, 19.19], [2.761, 2.165, 20.144], [10.487, 7.34, 23.406], [8.078, 9.062, 20.217], [1.458, 7.341, 22.014], [3.942, 9.089, 23.781], [7.826, 9.09, 22.301], [6.564, 8.983, 18.71], [6.118, 5.243, 16.298], [6.71, 7.34, 22.013], [1.133, 9.088, 23.831], [9.312, 7.427, 19.693], [9.191, 9.092, 23.776], [3.94, 5.594, 23.786], [5.249, 1.949, 16.993], [5.596, 7.037, 18.652], [4.018, 1.948, 12.391], [5.149, 2.294, 14.538], [3.904, 3.416, 15.996], [7.595, 0.341, 18.423], [9.256, 8.827, 13.635], [9.479, 4.369, 14.491], [0.178, 5.81, 19.618], [8.233, 3.869, 18.011], [1.548, 9.058, 17.75], [0.108, 2.168, 19.954], [3.394, 8.931, 13.272], [9.574, 2.818, 16.187], [10.226, 6.748, 14.709], [3.539, 5.466, 10.614], [1.526, 9.922, 15.831], [7.038, 9.099, 13.845], [7.526, 2.178, 16.161], [5.784, 4.187, 18.871], [6.413, 10.488, 15.276]]}, "structure_after_r2SCAN": {"cell_angstrom": [10.5, 10.5, 29.0], "elements": "O O Si O O O O Si Si O O Si O O O Si O O Si Si Si O O Si O O O Si O O Si Si O O O O O Si Si O O O Si Si O O Si O O Si O O O O O O O O O Si O Si Si O O O O Si Si O O Si Hf O O O Hf Hf O O O Hf O Hf O Hf Hf O O Hf Hf O O O O Hf O O O O Hf Hf O Hf Hf O O O O O O O O O Hf Hf Hf Hf O O O O O Hf O O Hf O O O O Hf O O O Hf Hf O O O Hf O O O O Dy O Dy O O O O O Gd O Dy Dy Dy Gd O Dy O O O", "tags": "10001011101011000110110111110011001110110101000100010101111001010000100011221212111121222222212221121212211211221112122212211111111212221122122111111111111111111111", "positions_angstrom": [[0.051, 3.247, 12.203], [0.514, 7.755, 7.96], [7.578, 5.099, 5.998], [5.448, 2.96, 7.352], [0.086, 0.482, 11.843], [6.96, 9.418, 5.781], [10.284, 8.462, 10.972], [9.597, 4.543, 12.582], [3.379, 0.11, 9.451], [1.35, 4.02, 5.414], [1.223, 8.815, 13.113], [0.034, 3.964, 6.398], [2.959, 0.368, 10.988], [3.181, 7.041, 12.39], [3.249, 5.728, 5.644], [6.077, 6.374, 8.252], [7.47, 6.648, 5.424], [9.729, 6.235, 9.532], [10.009, 1.762, 12.633], [3.808, 7.034, 6.408], [7.545, 2.8, 11.415], [7.851, 2.254, 9.893], [5.039, 7.69, 5.58], [1.5, 1.236, 14.772], [1.417, 5.926, 14.211], [7.395, 10.223, 10.376], [4.78, 9.731, 9.594], [6.032, 1.921, 15.287], [6.71, 7.757, 7.685], [0.316, 5.029, 7.59], [7.882, 0.79, 9.205], [2.784, 5.797, 13.386], [4.504, 6.445, 7.782], [2.979, 3.756, 7.485], [-0.07, 1.646, 14.223], [5.365, 10.58, 12.142], [7.615, 7.436, 14.351], [4.164, 3.02, 8.309], [9.618, 6.997, 10.922], [8.262, 4.255, 11.682], [4.05, 3.232, 5.161], [1.886, 6.089, 9.457], [5.555, 2.891, 5.746], [-0.034, 9.411, 12.311], [9.461, 0.794, 8.592], [3.743, 1.508, 8.718], [9.966, 0.881, 7.063], [8.068, 7.146, 11.239], [0.534, 10.145, 6.75], [2.902, 4.169, 5.894], [2.411, 9.718, 8.49], [5.965, 6.23, 9.855], [6.595, 4.036, 5.234], [6.008, 2.811, 11.643], [0.008, 2.388, 6.786], [5.911, 8.311, 11.43], [3.024, 4.443, 12.427], [5.907, 5.916, 12.426], [10.172, 6.028, 12.134], [0.559, 6.25, 8.601], [9.084, 4.483, 5.833], [6.534, 6.816, 11.285], [1.488, 8.949, 7.404], [4.274, 3.752, 9.737], [8.576, 0.774, 6.253], [6.12, 1.372, 5.571], [6.996, 5.216, 7.534], [7.029, 0.372, 6.507], [5.851, 9.817, 10.793], [2.605, 8.134, 6.518], [6.599, 0.377, 8.132], [6.583, 7.89, 6.061], [9.398, 4.367, 19.281], [2.675, 7.635, 17.708], [6.258, 6.069, 23.378], [1.339, 0.821, 21.572], [3.97, 4.146, 19.329], [2.45, 9.568, 21.854], [5.028, 8.426, 14.134], [9.116, 4.32, 21.374], [3.94, 5.606, 14.564], [1.395, 6.069, 17.729], [2.81, 4.295, 17.613], [6.892, 6.102, 17.77], [3.816, 2.571, 23.343], [1.35, 2.563, 18.036], [10.364, 0.818, 22.96], [3.869, 0.822, 21.378], [9.065, 2.571, 23.334], [2.453, 2.571, 21.863], [7.7, 6.069, 21.851], [9.063, 6.074, 23.33], [6.26, 9.564, 23.379], [1.705, 2.55, 15.779], [1.007, 2.569, 23.386], [5.115, 0.816, 22.963], [3.867, 4.318, 21.379], [10.103, 1.556, 17.381], [2.407, 0.912, 17.897], [6.586, 4.317, 21.572], [3.874, 7.933, 19.313], [5.113, 7.816, 22.957], [0.302, 7.243, 16.565], [5.114, 4.317, 22.964], [7.702, 2.568, 21.856], [8.023, 6.064, 19.68], [2.976, 6.014, 19.691], [1.336, 4.319, 21.573], [7.972, 7.909, 17.704], [5.124, 2.342, 19.253], [9.114, 7.818, 21.367], [6.586, 0.818, 21.569], [0.218, 4.306, 17.524], [2.643, 9.515, 19.701], [5.808, 6.624, 14.343], [10.361, 4.319, 22.962], [6.682, 2.779, 17.992], [2.45, 6.071, 21.857], [1.006, 6.072, 23.38], [9.118, 0.823, 21.372], [8.38, 1.796, 12.481], [3.864, 7.816, 21.373], [6.259, 2.565, 23.383], [3.967, 0.65, 19.193], [7.966, 2.718, 19.677], [4.774, 10.214, 17.593], [9.187, 0.904, 19.12], [5.251, 9.568, 19.874], [2.644, 1.216, 13.627], [10.268, 9.596, 18.826], [2.634, 2.646, 19.734], [10.361, 7.818, 22.954], [7.957, 9.514, 19.784], [1.333, 7.819, 21.562], [3.816, 9.567, 23.329], [7.7, 9.568, 21.849], [6.449, 9.444, 18.285], [6.173, 5.661, 16.037], [6.584, 7.818, 21.561], [1.008, 9.566, 23.379], [9.234, 7.911, 19.265], [9.065, 9.57, 23.324], [3.814, 6.072, 23.334], [5.124, 2.382, 16.631], [5.53, 7.493, 18.306], [4.046, 2.279, 12.1], [5.062, 2.614, 14.172], [3.664, 3.668, 15.55], [7.439, 0.814, 18.047], [9.224, 9.182, 13.316], [9.378, 4.707, 14.178], [0.076, 6.27, 19.219], [8.168, 4.328, 17.643], [1.471, 9.48, 17.391], [-0.018, 2.622, 19.569], [3.328, 9.335, 12.95], [9.47, 3.24, 15.863], [10.114, 7.182, 14.435], [3.609, 5.642, 10.557], [1.413, 10.295, 15.432], [6.999, 9.49, 13.631], [7.403, 2.657, 15.84], [5.718, 4.65, 18.562], [6.413, 10.897, 15.05]]}, "notes_on_the_results": {"known_limit": "Where our DFT code holds a lanthanide's 4f shell in the core, it uses pslibrary's PAW files with an added f projector. That projector was set by agreement with VASP, so a repeat in VASP isn't wholly independent. "}, "run_times": ["melt and quench of 2 cells with the learned potential PET-MAD, 64 runs (164 atoms): 3,601 to 6,739 s each on 4 vCPUs (AMD EPYC).", "r²SCAN relaxation in VASP, 128 runs (164 atoms): 1,107 to 6,938 s each on 16 vCPUs (AMD EPYC, Intel Xeon).", "HSE06 single point in VASP, 4 runs (164 atoms): 1,391 to 2,169 s each on 16 vCPUs (AMD EPYC, Intel Xeon)."]}